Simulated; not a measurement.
{"formula": "Cs2SbF5", "space_group": "Cmcm", "property": "electric field gradients and quadrupole couplings", "method": {"name": "r²SCAN", "program": "dft", "known_error": "In our tests on 74 crystals, 83 quadrupole couplings of various elements lay typically 10% from the measured ones, and within 25% four times in five, though small ones can be far off."}, "notes": ["The gradients are for atoms at rest. Vzz is the tensor's principal value of largest size. A coupling is the size of eQVzz/h, for the isotope's tabulated quadrupole moment Q (Stone, IAEA, INDC(NDS)-0833, 2021). A site's number counts its element's sites in the structure's order.", "Spin–orbit coupling is left out, which can move the gradients at and beside Sb. In our tests it moved some heavy elements' by next to nothing, and Bi's in Bi₂Se₃ by over half.", "The remaining notes are on the crystal's structure and ground state.", "The gap of a halide in r²SCAN is typically 25 to 35% too narrow, by our tests."], "structure": {"cell": {"a": 6.643, "b": 14.334, "c": 7.165}, "sites": [["Cs", "4c", 0, 0.0587, 0.25], ["Cs", "4c", 0, 0.7402, 0.25], ["Sb", "4c", 0, 0.411, 0.25], ["F", "4c", 0, 0.2737, 0.25], ["F", "16h", 0.223, 0.3847, 0.0509]], "relaxed_in": "r²SCAN", "starting_structure": "a calculated one from the Materials Project"}, "values": {"sites": {"Cs1": {"Vzz_1e21_V_per_m2": 3.47, "asymmetry": 0.8, "isotope": "133Cs", "quadrupole_coupling_size_MHz": 0.288, "highest_NQR_line_MHz": 0.057}, "Cs2": {"Vzz_1e21_V_per_m2": 1.56, "asymmetry": 0.63, "isotope": "133Cs", "quadrupole_coupling_size_MHz": 0.13, "highest_NQR_line_MHz": 0.027}, "Sb": {"Vzz_1e21_V_per_m2": -30.1, "asymmetry": 0.08, "Vzz_axis": "along b (towards a neighbouring F)", "isotope": "121Sb", "quadrupole_coupling_size_MHz": 395, "highest_NQR_line_MHz": 118}, "F1": {"Vzz_1e21_V_per_m2": 13.2, "asymmetry": 0.01}, "F2": {"Vzz_1e21_V_per_m2": 7.91, "asymmetry": 0.22}}}, "ground_state": {"method": "r²SCAN", "program": "dft", "energy_above_hull_meV_per_atom": 0, "magnetic_order": "none"}, "notes_on_the_results": {"notes": ["By Löwdin's projections, Sb's p orbital along the axis of Vzz holds 0.71 electrons, and the two across it 0.45 each on average. These counts move charge from anions to cations, so they compare only between sites with like neighbours, and to about 0.03 electron. In our tests such counts followed large changes of a gradient, but not always those of about 10%."]}, "run_times": {"this_property": ["r²SCAN single point with electric field gradients (16 atoms, 144 k-points): 39 s on 4 vCPUs (Intel Xeon).", "r²SCAN single point (16 atoms, 144 k-points): 43 s on 4 vCPUs (Intel Xeon).", "Together these used 5.5 vCPU-minutes."]}}